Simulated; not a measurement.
{"formula": "Pt3Ag", "space_group": "Pm-3m", "property": "shifts of the vibrations at Γ with pressure", "method": {"name": "harmonic modes at Γ, from force constants by perturbation theory in r²SCAN, in cells with 2% less and more volume, with the shape and atoms relaxed", "program": "The DFT code, with our own scripts for the modes and their slopes", "known_error": "In our only test on a metal, Sb, the slope was nearly twice the measured one, while in 14 insulators without moments, half of 62 measured slopes, all under 10 cm⁻¹ per GPa, were met within 0.4."}, "notes": ["A Grüneisen parameter is −d ln ν/d ln V, and a slope is that times the frequency over the bulk modulus, both at zero pressure and 0 K.", "In our tests, two codes' Grüneisen parameters differed by up to 0.15 for lines above 170 cm⁻¹, and mostly by up to 0.4 for those from 90 to 150, and none under 90 was compared. For a line near 90 cm⁻¹ that pressure softens fast, they were −5.9 and −4.4.", "In our tests on 20 non-magnetic metals in r²SCAN, 1.5 times the k-points along each axis changed the highest line's Grüneisen parameter by 3% or less in 18, and by 10 and 14% in the other two.", "The k-points can move a metal's low modes far: in our tests a denser mesh raised one by half in one metal, and made a large imaginary one real in another.", "The values leave out spin–orbit coupling.", "The remaining notes are on the crystal's structure and ground state.", "A real form can lie above another if it is made at high pressure or temperature. DFT can also misrank two forms, as r²SCAN puts rutile above anatase, and hcp Co above bcc."], "caution": "Some of these results are doubtful; see the notes after them.", "structure": {"cell": {"a": 3.968}, "sites": [["Pt", "3c", 0, 0.5, 0.5], ["Ag", "1a", 0, 0, 0]], "relaxed_in": "r²SCAN", "starting_structure": "a calculated one from the Materials Project"}, "values": {"highest_mode_slope_cm-1_per_GPa": 2.2, "highest_mode_gruneisen_parameter": 2.44, "least_gruneisen_parameter_of_modes_from_50_cm-1": 2.4, "modes": [{"frequency_cm-1": 121, "symmetry": "T2u", "allowed_in": "neither Raman nor infrared", "gruneisen_parameter": 2.4, "slope_cm-1_per_GPa": 1.3, "kinetic_energy_and_motion": "Pt 100%"}, {"frequency_cm-1": 125, "symmetry": "T1u", "allowed_in": "infrared", "gruneisen_parameter": 3.0, "slope_cm-1_per_GPa": 1.7, "kinetic_energy_and_motion": "Pt 71%, Ag 29%"}, {"frequency_cm-1": 198, "symmetry": "T1u", "allowed_in": "infrared", "gruneisen_parameter": 2.44, "slope_cm-1_per_GPa": 2.2, "kinetic_energy_and_motion": "Ag 55%, Pt 45%"}], "bulk_modulus_GPa": 222}, "ground_state": {"method": "r²SCAN", "program": "dft", "energy_above_hull_meV_per_atom": 44, "magnetic_order": "none"}, "notes_on_the_results": {"notes": ["If it's really a metal, free electrons largely hide the infrared lines.", "A separate calculation of its harmonic spectrum, by frozen waves, found no imaginary mode at its own wavevectors.", "The remaining notes are on the crystal's structure and ground state.", "Another structure of this formula, one from Alexandria in space group R-3m, lies 16 meV per atom below the crystal."]}, "run_times": {"this_property": ["r²SCAN relaxation in a fixed cell, 3 runs (4 atoms, 3,456 k-points, 1 step): 13 to 25 s each on 4 vCPUs (Intel Xeon), summing to 52 s.", "r²SCAN DFPT Γ-point phonons with their ground state, 3 runs (4 atoms, 3,456 k-points): 1.9 to 4.5 min each on 16 vCPUs, summing to 10 min.", "Together these used 2.8 vCPU-hours."]}}